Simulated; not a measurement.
{"formula": "Ti6CoGa2", "space_group": "P-62m", "property": "Bader charges", "method": {"name": "r²SCAN, with Bader's analysis of the density", "program": "our DFT code", "known_error": "In our tests on over 100 crystals, our DFT code's and VASP's mean charges of an element differed by 0.01 e in the median, and by about 0.3 e at most, in perchlorates, where our DFT code's match a calculation with all the electrons."}, "notes": ["A Bader charge is not an oxidation state: in a salt it's usually smaller, and in an alloy it also counts how the atoms share the space.", "Our own script averages the atoms' charges, and gives any maximum of the density on a bond between two like atoms of a non-metal or metalloid to those atoms.", "Electrons between the atoms, as in an electride, count as an atom's unless the density has a maximum there.", "The remaining notes are on the crystal's structure and ground state.", "r²SCAN puts the magnetic metals Cr, Fe and Co too low in energy beside many of their compounds, so one that has been made can seem unstable, most of all where that element is among its competing phases.", "r²SCAN can give a metal moments that are too large, or that the real one lacks, and can choose the wrong order."], "values": {"mean_charges_e": {"Ti": 0.96, "Co": -2.3, "Ga": -1.73}, "mean_basin_volumes_Å3": {"Ti": 12.7, "Co": 20.6, "Ga": 23.0}}, "structure": {"cell": {"a": 7.31, "c": 3.086}, "sites": [["Ti", "3f", 0.3964, 0, 0], ["Ti", "3g", 0.7488, 0, 0.5], ["Co", "1a", 0, 0, 0], ["Ga", "2d", "1/3", "2/3", 0.5]], "relaxed_in": "r²SCAN", "starting_structure": "a calculated one from the Alexandria database"}, "ground_state": {"method": "r²SCAN", "program": "our DFT code", "energy_above_hull_meV_per_atom": 22, "magnetic_order": "antiferromagnetic"}, "run_times": {"this_property": ["Our DFT code, r²SCAN single point with Bader charges (18 atoms, 320 k-points, spin-polarised): 1.9 min on 16 vCPUs (AMD EPYC)."]}}